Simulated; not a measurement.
{"formula": "BiMg2SbO6", "space_group": "R3", "property": "infrared spectrum", "method": {"name": "r²SCAN, from the harmonic vibrations at Γ and the Born charges", "program": "dft", "known_error": "In our tests of r²SCAN on 200 measured infrared and Raman lines of 41 crystals, half of the frequencies were within 1.6% and nine in ten within 7%, soft ones worst, but no intensity was compared with a measurement."}, "notes": ["By symmetry, the optical modes are 9A + 9E, seen in both Raman and infrared spectra.", "Only a few kinds of bond are examined in naming a mode's motion, so it may also stretch others.", "The lines are at their harmonic, transverse frequencies. Stability away from Γ wasn't calculated. Intensities are areas, averaged over directions and for a mole of the formula as it's written. A relative one has the largest as 100. Brackets give the direction of the field that is absorbed. Only the main shares of the kinetic energy are given.", "r²SCAN can greatly overstate the polar distortion of a salt of Pb or Bi, and the frequencies and the static permittivity may then be well off.", "The values leave out spin–orbit coupling.", "The remaining notes are on the crystal's structure and ground state.", "With spin–orbit coupling a gap in r²SCAN is usually too narrow, so it needn't be nearer the real one than the gap without."], "caution": "Some of these results are doubtful; see the notes after them.", "values": {"infrared_active_lines": 18, "strongest_line_cm-1": 362, "its_intensity_km_per_mol": 1861, "total_intensity_km_per_mol": 8600, "highest_polar_longitudinal_frequency_cm-1": 685, "lines": [{"frequency_cm-1": 122, "symmetry": "A (∥ c)", "relative_intensity": 9, "raman_active": true, "kinetic_energy": "Bi 52%, Sb 21%, O 18%"}, {"frequency_cm-1": 137, "symmetry": "E (⊥ c)", "relative_intensity": 25, "raman_active": true, "kinetic_energy": "Bi 53%, Sb 23%, O 19%"}, {"frequency_cm-1": 244, "symmetry": "E (⊥ c)", "relative_intensity": 13, "raman_active": true, "kinetic_energy": "O 73%, Mg 25%", "motion": "stretches Mg–O"}, {"frequency_cm-1": 248, "symmetry": "A (∥ c)", "relative_intensity": 18, "raman_active": true, "kinetic_energy": "Mg 50%, O 28%, Sb 20%"}, {"frequency_cm-1": 267, "symmetry": "E (⊥ c)", "relative_intensity": 1, "raman_active": true, "kinetic_energy": "O 82%"}, {"frequency_cm-1": 281, "symmetry": "A (∥ c)", "relative_intensity": 10, "raman_active": true, "kinetic_energy": "Mg 70%, O 25%", "motion": "stretches Mg–O"}, {"frequency_cm-1": 301, "symmetry": "E (⊥ c)", "relative_intensity": 0, "raman_active": true, "kinetic_energy": "Mg 54%, Sb 23%, O 21%"}, {"frequency_cm-1": 309, "symmetry": "A (∥ c)", "relative_intensity": 39, "raman_active": true, "kinetic_energy": "O 83%, Mg 15%"}, {"frequency_cm-1": 362, "symmetry": "E (⊥ c)", "relative_intensity": 100, "raman_active": true, "kinetic_energy": "O 50%, Mg 37%", "motion": "stretches Mg–O"}, {"frequency_cm-1": 380, "symmetry": "A (∥ c)", "relative_intensity": 4, "raman_active": true, "kinetic_energy": "O 50%, Mg 31%, Sb 17%"}, {"frequency_cm-1": 396, "symmetry": "E (⊥ c)", "relative_intensity": 47, "raman_active": true, "kinetic_energy": "O 52%, Mg 43%", "motion": "stretches Mg–O"}, {"frequency_cm-1": 401, "symmetry": "A (∥ c)", "relative_intensity": 9, "raman_active": true, "kinetic_energy": "O 93%", "motion": "stretches Mg–O"}, {"frequency_cm-1": 473, "symmetry": "E (⊥ c)", "relative_intensity": 96, "raman_active": true, "kinetic_energy": "O 87%", "motion": "stretches Sb–O and Mg–O"}, {"frequency_cm-1": 490, "symmetry": "A (∥ c)", "relative_intensity": 49, "raman_active": true, "kinetic_energy": "O 87%"}, {"frequency_cm-1": 511, "symmetry": "E (⊥ c)", "relative_intensity": 1, "raman_active": true, "kinetic_energy": "O 98%"}, {"frequency_cm-1": 586, "symmetry": "E (⊥ c)", "relative_intensity": 26, "raman_active": true, "kinetic_energy": "O 96%", "motion": "stretches Sb–O and Mg–O"}, {"frequency_cm-1": 587, "symmetry": "A (∥ c)", "relative_intensity": 14, "raman_active": true, "kinetic_energy": "O 96%", "motion": "stretches Mg–O and Sb–O"}, {"frequency_cm-1": 668, "symmetry": "A (∥ c)", "relative_intensity": 0, "raman_active": true, "kinetic_energy": "O 100%", "motion": "stretches Sb–O"}]}, "structure": {"cell": {"a": 5.369, "c": 14.557}, "sites": [["Bi", "3a", 0, 0, 0], ["Mg", "3a", 0, 0, 0.2142], ["Mg", "3a", 0, 0, 0.7261], ["Sb", "3a", 0, 0, 0.5196], ["O", "9b", 0.0004, 0.344, 0.7901], ["O", "9b", 0.0754, 0.7097, 0.2788]], "relaxed_in": "r²SCAN", "starting_structure": "a calculated one from the Alexandria database"}, "ground_state": {"method": "r²SCAN", "program": "dft", "energy_above_hull_meV_per_atom": 48, "magnetic_order": "none"}, "notes_on_the_results": {"notes": ["The second strongest line, at 473 cm⁻¹, is 96% as strong as the strongest, so a small error could make them change places.", "The Born charges, as means over directions and each element's atoms, are 4.54 for Bi, 2.10 for Mg, 5.03 for Sb and −2.30 for O. A line's dipole needn't follow from the mean Born charges, since their principal values run from −3.62 to −1.49 for O.", "The remaining notes are on the crystal's structure and ground state.", "Without spin–orbit coupling, a wide gap in r²SCAN of an oxide of Bi is typically within about 10% of the measured edge of absorption."]}, "run_times": {"this_property": ["r²SCAN DFPT Γ-point phonons, permittivity and Born charges with their ground state (10 atoms, 98 k-points, further k-points of its own for the field's response): 15 s on 16 vCPUs (AMD EPYC)."]}}